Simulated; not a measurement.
{"formula": "NaLi3BaB6O12", "space_group": "R-3", "property": "surface energy and band edges", "of": {"face": "(0 1 -1 2)", "termination": "O, with B at 0.21 Å beneath it as cut"}, "method": {"name": "r²SCAN on a slab, with HSE06 for the band edges that are marked so", "program": "dft", "known_error": "In our tests on ten faces, ionisation energies were on average 0.4 eV off in HSE06 and 0.8 in r²SCAN, and up to 1.1 and 1.7 too low (MgO), and seven faces' affinities 0.3 and 0.4 eV off on average, and up to 0.9 and 1.2; the surface energy is untested."}, "notes": ["The band edges are the crystal's own, and leave out the face's states in the gap.", "The cut breaks 7.7 Ba–O (2.76 to 3.13 Å), 5.1 B–O (1.39 to 1.50 Å), 2.6 Li–O (1.98 Å) and 2.6 Na–O (2.41 Å) bonds per nm², for the two new faces together.", "The slab is bare and stoichiometric. A learned potential (PET-OMat) chose its cut and starting positions, from which r²SCAN relaxed it, with its middle held. A reconstruction may have been missed.", "The remaining notes are on the crystal's structure and ground state.", "The gap in r²SCAN is typically 20 to 30% too narrow, by our tests."], "caution": "Some of these results are doubtful; see the notes after them.", "values": {"surface_energy_J_per_m2": 0.82, "ionisation_energy_eV": 5.97, "electron_affinity_eV": -0.01, "ionisation_energy_hse06_eV": 6.8, "electron_affinity_hse06_eV": -0.36, "gap_at_face_eV": 4.29, "filled_surface_states_above_valence_top_eV": 0.92, "empty_surface_states_below_conduction_bottom_eV": 0.76, "tensile_surface_stress_averaged_over_directions_N_per_m": -0.1, "outer_atoms_move_out_from_slab_middle_A": {"O": -0.99}}, "structure": {"cell": {"a": 9.433, "c": 18.661}, "sites": [["Na", "6c", 0, 0, 0.1684], ["Li", "18f", 0.0456, 0.2737, 0.0534], ["Ba", "6c", 0, 0, 0.3512], ["B", "18f", 0.0135, 0.6082, 0.4178], ["B", "18f", 0.0229, 0.4949, 0.1617], ["O", "18f", 0.0154, 0.5135, 0.3647], ["O", "18f", 0.0198, 0.7958, 0.5371], ["O", "18f", 0.0368, 0.7976, 0.1193], ["O", "18f", 0.0785, 0.4913, 0.8952]], "relaxed_in": "r²SCAN", "starting_structure": "a calculated one from the Materials Project", "slab": {"atoms": 138, "thickness_A": 18.4, "surface_cell": {"a": 8.27, "b": 9.43, "gamma": 90.0}}}, "ground_state": {"method": "r²SCAN", "program": "dft", "energy_above_hull_meV_per_atom": 0, "magnetic_order": "none"}, "notes_on_the_results": {"notes": ["Relaxing moves Li atoms by up to 2.0 Å, so the values are of a face that has rearranged, and may no longer end as it was cut.", "The lowest of the face's empty states lies only 0.75 eV under the vacuum level, and so may reach well outside the face.", "The face's states suggest that broken B–O bonds are left dangling, and a face that rebonds can have a far lower energy and other band edges.", "Another cut of this face, which the learned potential puts about as low or lower, wasn't calculated to the end or failed a check."]}, "run_times": {"this_property": ["The learned potential PET-OMat, first guess at the structure, which DFT may not use (46 atoms): 11 s on 4 vCPUs (Intel Xeon).", "The learned potential PET-OMat, screening and relaxations of candidate slabs, 4 runs: from 5.5 min (at most 128 atoms, 1 face) to 36 min (at most 200 atoms, 10 faces) on 16 vCPUs (AMD EPYC), summing to 57 min.", "r²SCAN relaxation in a fixed cell, 7 runs (4 k-points, cell with vacuum): from 21 s (92 atoms, 6 steps) to 52 s (138 atoms, 7 steps) on 16 vCPUs (AMD EPYC), summing to 4.5 min.", "r²SCAN single point, 13 runs: from 10 s (46 atoms, 36 k-points) to 47 s (138 atoms, 9 k-points, cell with vacuum) on 16 vCPUs, summing to 5.3 min.", "r²SCAN single point with band energies, 3 runs (138 atoms, 9 k-points, cell with vacuum): from 56 s (bands at 6 k-points) to 1.9 min (bands at 20 k-points) on 16 vCPUs (AMD EPYC), summing to 4.3 min.", "r²SCAN single point with band energies, 2 runs (46 atoms, bands at 1 k-point): 12 s (16 k-points) and 13 s (3×3×3 k-mesh) on 4 vCPUs (AMD EPYC).", "HSE06 single point, 4 runs: from 21 s (46 atoms, 16 k-points) to 91 s (92 atoms, 4 k-points, cell with vacuum) on 16 vCPUs, summing to 4.2 min.", "Together these used 20 vCPU-hours.", "These runs were for 4 cuts of its faces together."]}}